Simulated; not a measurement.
{"formula": "Fe4Ni15Sn", "space_group": "P4/mmm", "property": "magnetocrystalline anisotropy and orbital moments", "method": {"name": "r²SCAN with spin–orbit coupling, in the projected form, by second variation, summed by tetrahedra", "program": "dft", "known_error": "On 20 ferromagnetic metals in our tests, given their measured structures and orders, it had the measured easy direction for 16 and the anisotropy constant within a factor of two for 10, but another order can reverse its sign. r²SCAN has no unique form for spins that can tilt. On 60 random magnets with small cells, in the DFT code but with smearing, older PAW data and coarser k-meshes, the spin–orbit part in its multicollinear form, which we trust less, differed from the projected form's by a median of 21%, and had the other sign for 6. In the projected form, second variation came within 10% of self-consistent runs for 56 of the 58 of those that had both."}, "notes": ["These values belong to the calculated collinear order, which may well not be the real one, and another order would have others.", "The anisotropy is for 0 K, and includes the dipolar energy. We haven't tested the orbital moments against measurements.", "An element's sites are numbered as they come in the structure.", "The remaining notes are on the crystal's structure and ground state.", "r²SCAN puts the magnetic metals Cr, Fe and Co too low in energy beside many of their compounds, so one that has been made can seem unstable, most of all where that element is among its competing phases.", "r²SCAN can give a metal moments that are too large, or that the real one lacks, and can choose the wrong order."], "caution": "The crystal's structure or ground state is in some doubt; see the notes after the results.", "values": {"anisotropy_constant_MJ_per_m3": -0.14, "anisotropy_energy_meV_per_magnetic_atom": -0.011, "easy_plane_at_right_angles_to": "c", "direction_is_clear_of_the_k_point_error": true, "field_that_turns_it_out_of_the_plane_T": 0.31, "spin_magnetisation_T": 1.16, "orbital_moments_μB": {"spins along c": {"Fe1": 0.052, "Fe2": 0.053, "Ni1": 0.007, "Ni2": 0.046, "Ni3": 0.044, "Ni4": 0.046, "Ni5": 0.035, "Ni6": 0.046}, "spins along a": {"Fe1": 0.051, "Fe2": 0.053, "Ni1": 0.018, "Ni2": 0.045, "Ni3": 0.043, "Ni4": 0.044, "Ni5": 0.035, "Ni6": 0.045}}}, "structure": {"cell": {"a": 3.559, "c": 17.701}, "sites": [["Fe", "2g", 0, 0, 0.2063], ["Fe", "2g", 0, 0, 0.402], ["Ni", "1c", 0.5, 0.5, 0], ["Ni", "2e", 0, 0.5, 0.5], ["Ni", "2h", 0.5, 0.5, 0.2063], ["Ni", "2h", 0.5, 0.5, 0.4022], ["Ni", "4i", 0, 0.5, 0.1101], ["Ni", "4i", 0, 0.5, 0.3044], ["Sn", "1a", 0, 0, 0]], "relaxed_in": "r²SCAN", "starting_structure": "a calculated one from the Alexandria database"}, "ground_state": {"method": "r²SCAN", "program": "dft", "energy_above_hull_meV_per_atom": 13, "magnetic_order": "ferromagnetic", "kind_of_order_is_decided_in_this_method": false}, "notes_on_the_results": {"notes": ["Spin–orbit coupling is added to the collinear state by second variation. In r²SCAN the spin moments within atomic spheres are Fe1 3.22, Fe2 3.22, Ni1 0.25, Ni2 0.83, Ni3 0.81, Ni4 0.80, Ni5 0.61, Ni6 0.84 μB. The magnetic atoms are taken to be those of Fe1, Fe2, Ni2, Ni3, Ni4, Ni5 and Ni6.", "The spins lie in the plane at right angles to c. Along c they cost 0.0112 meV per magnetic atom more, so K = −0.144 MJ/m³, to within about 0.019 from the k-points and how they are summed.", "In meV per magnetic atom, the energy along a less that along c is made of −0.0057 from spin–orbit coupling in second variation with smearing, +0.0010 from removing the smearing and −0.0065 from the dipolar fields between the atoms (without a sample's shape). Half the change in each element's spin–orbit energy is Fe +0.0015, Ni −0.0051, Sn −0.0026. That splits what two elements cause together equally between them, and would add up to the first part if second order were exact.", "Orbital moments are means over a site's atoms, projected on orthogonalised (Löwdin) atomic orbitals, in second variation, and positive where parallel to the atom's spin.", "As a magnet it has no easy axis, and so no magnetic hardness.", "The dipolar part is summed over the spin density of the run without spin–orbit coupling. It leaves out each atom's field on itself, taking an atom to be all the points that lie nearest to it.", "In its projected form, r²SCAN sees the spin density only along the direction that is being tested, so a tilt of the spins away from that direction has no exchange field.", "The finest k-mesh has 2,904 points. The directions' energies are summed on it by tetrahedra, which have no smearing but converge more slowly with the k-mesh. The density, the spin and orbital moments and the elements' shares have a Gaussian smearing of 0.1 eV. The PAW data and the cutoff, of 561 eV, are the defaults of the DFT code.", "The remaining notes are on the crystal's structure and ground state.", "The magnetic order is undecided, since the lowest states are too close to rank with confidence."]}, "run_times": {"this_property": ["r²SCAN single point (20 atoms, 363 k-points, spin-polarised): 71 s on 8 vCPUs (Intel Xeon).", "NumPy and SciPy, dipolar sum over the spin density: 13 s on 8 vCPUs (Intel Xeon).", "r²SCAN single point with force-theorem magnetic anisotropy, continued from the converged state (20 atoms, 363 k-points, 2,904-point k-mesh for the non-self-consistent bands, spin-polarised): 27 min on 8 vCPUs (Intel Xeon).", "Together these used 3.8 vCPU-hours."]}}